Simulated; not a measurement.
{"formula": "Ba2Pt4AgBi3", "space_group": "P-4m2", "property": "relaxed structure and formation energy", "method": {"name": "r²SCAN+rVV10", "program": "dft"}, "notes": ["A learned potential took the relaxation's first steps, and DFT finished it. No distortion of lower symmetry was looked for, except any that an order of spins or orbitals brings, so the crystal may be unstable against one.", "The values with spin–orbit coupling rest on a further run, with no atom moved. All the others leave it out. In our tests on four compounds of Pb, formation energies lay 0.12 eV per atom below measured enthalpies on average without the coupling, and 0.03 below with it.", "The hull is built from a list of measured and predicted phases of these elements, in the same method. Most of those were relaxed by a learned potential and then loosely by DFT, which in a few left the potential's cell as it was.", "In our tests the cohesive energies of 22 transition metals missed by 0.4 eV per atom on average, and a compound carries its elements' errors in proportion.", "Without spin–orbit coupling, which lowers free atoms of Tl, Pb, Bi and Po, the cohesive energy is too high.", "The states at the Fermi level are averaged over about 0.1 eV.", "A label such as Pt1 counts that element's sites, in the structure's order.", "The formation energy is relative to bcc Ba, fcc Pt, fcc Ag and rhombohedral Bi.", "Our list of phases has no other structure of this formula, so none was compared."], "values": {"formation_energy_eV_per_atom": -0.597, "energy_above_hull_meV_per_atom": 51, "cohesive_energy_eV_per_atom": 4.57, "band_gap_eV": 0.0, "states_at_fermi_level_per_eV_per_atom": 0.45, "unenhanced_sommerfeld_coefficient_mJ_per_K2_per_mol_of_atoms": 1.06, "density_g_per_cm3": 11.86, "volume_Å3_per_atom": 25.06, "magnetic_order": "none", "formation_energy_with_spin_orbit_eV_per_atom": -0.516, "band_gap_with_spin_orbit_eV": 0.0, "states_at_fermi_level_with_spin_orbit_per_eV_per_atom": 0.46, "dimensions_of_bonding": 3, "is_polar": false, "nearest_neighbours_Å": {"Pt–Bi": 2.72, "Pt–Ag": 2.75, "Ba–Ag": 3.59}, "neighbours": {"Ba": "2 Ag at 3.59 Å, 6 Bi (2 at 3.59 and 4 at 3.69 Å) and 8 Pt (4 at 3.62 and 4 at 3.68 Å) [1 more Bi at 4.03 Å]", "Pt1 and Pt2": "4 Bi at 2.76 Å, 4 Pt at 3.42 Å and 4 Ba at 3.62 Å", "Pt3": "3 Bi (1 at 2.72 and 2 at 2.75 Å), 2 Ag at 2.75 Å and 4 Ba at 3.68 Å", "Ag": "4 Pt at 2.75 Å, 4 Bi at 3.42 Å and 4 Ba at 3.59 Å", "Bi1": "4 Pt at 2.75 Å, 4 Ag at 3.42 Å and 4 Ba at 3.59 Å", "Bi2": "5 Pt (1 at 2.72 and 4 at 2.76 Å) and 4 Ba at 3.69 Å [1 more Ba at 4.03 Å]"}, "lowest_mixture_of_other_formulas": [{"formula": "BaPt2Bi2", "space_group": "P2_1/m", "share_of_atoms": 0.75, "formation_energy_eV_per_atom": -0.691, "structure_is_by_analogy": true}, {"formula": "BaPt2", "space_group": "Fd-3m", "share_of_atoms": 0.15, "formation_energy_eV_per_atom": -0.863, "structure_is_from": "the Materials Project"}, {"formula": "Ag", "share_of_atoms": 0.1}], "energy_above_that_mixture_meV_per_atom": 51}, "structure": {"cell": {"a": 4.841, "c": 10.692}, "sites": [["Ba", "2g", 0, 0.5, 0.2522], ["Pt", "1a", 0, 0, 0], ["Pt", "1b", 0.5, 0.5, 0], ["Pt", "2g", 0, 0.5, 0.6212], ["Ag", "1c", 0.5, 0.5, 0.5], ["Bi", "1d", 0, 0, 0.5], ["Bi", "2g", 0, 0.5, 0.8754]], "relaxed_in": "r²SCAN+rVV10", "before_relaxation": {"source": "a calculated one from the Alexandria database", "space_group": "P-4m2", "cell": {"a": 4.924, "c": 10.801}, "sites": [["Ba", "2g", 0, 0.5, 0.2516], ["Pt", "1a", 0, 0, 0], ["Pt", "1b", 0.5, 0.5, 0], ["Pt", "2g", 0, 0.5, 0.6217], ["Ag", "1c", 0.5, 0.5, 0.5], ["Bi", "1d", 0, 0, 0.5], ["Bi", "2g", 0, 0.5, 0.8764]]}}, "notes_on_the_results": {"notes": ["No lower state came from starting with parallel or opposed spins."], "on_the_method": {"known_error": "On compounds with a large volume per atom in our tests, it missed measured formation enthalpies by 0.06 eV per atom and volumes by 1.7% on average. Its competing phases and elements may have used any of our builds. Put on one zero, their energies agreed within 0.13 meV per atom in nine of ten, but about one magnetic run in fifty ended in another state."}}, "run_times": {"relaxation_and_ground_state": ["The learned potential PET-MAD, first guess at the structure, which DFT may not use (10 atoms): 11 s on 4 vCPUs (Intel Xeon).", "r²SCAN+rVV10 single point, 8 runs (10 atoms): from 14 s (128 k-points, light settings) to 40 s (384 k-points) on 4 vCPUs (Intel Xeon), summing to 3.5 min.", "r²SCAN+rVV10 single point, 2 runs (20 atoms, spin-polarised, light settings): 15 s (64 k-points) and 22 s (75 k-points) on 16 vCPUs (AMD EPYC).", "r²SCAN+rVV10 relaxation (10 atoms, 144 k-points, 5 steps): 18 s on 16 vCPUs (Intel Xeon).", "r²SCAN+rVV10 single point with band energies (10 atoms, 192 k-points, bands at 101 k-points): 26 s on 16 vCPUs (Intel Xeon).", "r²SCAN+rVV10 single point with density of states (10 atoms, 72 k-points, 576-point k-mesh for the density of states): 11 s on 16 vCPUs (AMD EPYC).", "r²SCAN+rVV10+SOC single point with density of states (10 atoms, 72 k-points, 576-point k-mesh for the density of states): 72 s on 16 vCPUs (Intel Xeon).", "Together these used 59 vCPU-minutes."]}}